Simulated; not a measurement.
{"formula": "Cs2HgF", "space_group": "C2/m", "property": "electric field gradients and quadrupole couplings", "method": {"name": "r²SCAN+rVV10", "program": "dft", "known_error": "These runs use's own PAW data, which differ from the ground state's."}, "notes": ["The gradients are for atoms at rest. Vzz is the tensor's principal value of largest size. A coupling is the size of eQVzz/h, for the isotope's tabulated quadrupole moment Q (Stone, IAEA, INDC(NDS)-0833, 2021). A site's number counts its element's sites in the structure's order.", "Spin–orbit coupling is left out, which can move the gradients at and beside Hg. In our tests it moved some heavy elements' by next to nothing, and Bi's in Bi₂Se₃ by over half.", "We haven't compared a gradient at Hg with measurement, so the known error doesn't cover it."], "caution": "Some of these results are doubtful; see the notes after them.", "values": {"sites": {"Cs1": {"Vzz_1e21_V_per_m2": 7.52, "asymmetry": 0.76, "isotope": "133Cs", "quadrupole_coupling_size_MHz": 0.624, "highest_NQR_line_MHz": 0.125}, "Cs2": {"Vzz_1e21_V_per_m2": 6.69, "asymmetry": 0.22, "isotope": "133Cs", "quadrupole_coupling_size_MHz": 0.555, "highest_NQR_line_MHz": 0.118}, "Hg": {"Vzz_1e21_V_per_m2": 15.0, "asymmetry": 0.65, "Vzz_axis": "along b", "isotope": "201Hg", "quadrupole_coupling_size_MHz": 140, "highest_NQR_line_MHz": 75.0}, "F": {"Vzz_1e21_V_per_m2": 0.25, "asymmetry": 0.29}}}, "structure": {"cell": {"a": 21.948, "b": 5.932, "c": 4.724, "beta": 95.59}, "sites": [["Cs", "4i", 0.0879, 0, 0.3003], ["Cs", "4i", 0.2889, 0, 0.7827], ["Hg", "4i", 0.4598, 0, 0.2321], ["F", "4i", 0.2149, 0, 0.2486]], "relaxed_in": "r²SCAN+rVV10", "starting_structure": "a calculated one from the Alexandria database"}, "ground_state": {"method": "r²SCAN+rVV10", "program": "dft", "energy_above_hull_meV_per_atom": 52, "magnetic_order": "none"}, "notes_on_the_results": {"notes": ["At Cs1, Cs2 and F, a coarser mesh of k-points may change the gradient by up to a quarter, or by 0.04 × 10²¹ V/m² where it is small."]}, "run_times": {"this_property": ["r²SCAN+rVV10 single point with electric field gradients (8 atoms, 1,404 k-points): 68 s on 16 vCPUs (Intel Xeon).", "r²SCAN+rVV10 single point with electric field gradients on a coarser k-mesh as a check (8 atoms, 630 k-points): 1.9 min on 4 vCPUs (Intel Xeon).", "Together these used 26 vCPU-minutes."]}}